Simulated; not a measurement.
{"formula": "Fe2CoIr3", "space_group": "Cmmm", "property": "plasma frequency and Fermi velocity", "method": {"name": "r²SCAN", "program": "The DFT code and BoltzTraP2 26.3.1", "known_error": "In our tests on 28 metals, its plasma frequencies missed the measured ones by 13% in the median and were mostly too high, most of all in the magnets Fe and FeSn, at 1.7 and 2.6 times the measured."}, "notes": ["BoltzTraP2 interpolated the bands from 5584 irreducible k-points. The sums over the Fermi surface are at 300 K, without spin–orbit coupling. The plasma frequency is Drude's, unscreened. All electrons are taken to have one mean free path λ, which isn't calculated. Correlations that make electrons heavier are left out.", "These are the figures of the magnetic order that is given, and can change much with that order.", "The remaining notes are on the crystal's structure and ground state.", "r²SCAN puts the magnetic metals Cr, Fe and Co too low in energy beside many of their compounds, so one that has been made can seem unstable, most of all where that element is among its competing phases.", "r²SCAN can give a metal moments that are too large, or that the real one lacks, and can choose the wrong order."], "caution": "The crystal's structure or ground state is in some doubt; see the notes after the results.", "values": {"plasma_frequency_eV": 2.03, "rms_fermi_velocity_1e5_m_per_s": 2.2, "resistivity_times_mean_free_path_1e-16_ohm_m2": 34.1, "lowest_plasma_frequency_eV": 1.85, "highest_plasma_frequency_eV": 2.12, "resistivity_times_mean_free_path_along_best_axis_1e-16_ohm_m2": 29.7, "resistivity_times_mean_free_path_along_worst_axis_1e-16_ohm_m2": 45.0}, "structure": {"cell": {"a": 4.228, "b": 12.681, "c": 5.915}, "sites": [["Fe", "2a", 0, 0, 0], ["Fe", "2d", 0, 0, 0.5], ["Fe", "4i", 0, 0.3335, 0], ["Co", "4j", 0, 0.3331, 0.5], ["Ir", "4l", 0, 0.5, 0.2506], ["Ir", "8n", 0, 0.167, 0.2513]], "relaxed_in": "r²SCAN", "starting_structure": "a calculated one from the Alexandria database"}, "ground_state": {"method": "r²SCAN", "program": "dft", "energy_above_hull_meV_per_atom": 79, "magnetic_order": "antiferromagnetic"}, "notes_on_the_results": {"notes": ["The plasma frequency is 2.12 eV along c, 2.11 along a and 1.85 along b, with a root mean square of 2.03. On their own k-mesh, these sums have 0.43 states per eV and atom at the Fermi level.", "The resistivity times λ is 29.7 × 10⁻¹⁶ Ω m² along c, 31.0 along a and 45.0 along b, with a harmonic mean of 34.1.", "The remaining notes are on the crystal's structure and ground state.", "The crystal's relaxation moved far from the starting structure."]}, "run_times": {"this_property": ["r²SCAN single point with band energies, 47 runs (24 atoms, 270 k-points, spin-polarised): from 60 s (bands at 253 k-points) to 5.8 min (bands at 254 k-points) on 16 vCPUs, summing to 2.1 h.", "BoltzTraP2, band interpolation and Boltzmann transport, 5 runs (24 atoms): from 5 s (28 bands, 56 irreducible k-points) to 30 s (30 bands, 2,032 irreducible k-points) on 4 vCPUs (Intel Xeon), summing to 57 s.", "BoltzTraP2, band interpolation and Boltzmann transport (24 atoms, 30 bands, 5,584 irreducible k-points): 3.3 min on 32 vCPUs (AMD EPYC).", "Together these used 35 vCPU-hours."]}}